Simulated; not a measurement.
{"formula": "RbYS4", "space_group": "P4/nbm", "property": "lattice thermal conductivity", "of": {"temperature_K": 300}, "method": {"name": "the phonons' Boltzmann equation with three-phonon, four-phonon and isotope scattering, and wave-like tunnelling between branches, on forces from r²SCAN", "program": "The DFT code, phono3py 4.13 and FourPhonon 1.3, with our own scripts for the force constants", "known_error": "In our test of r²SCAN near 300 K on 44 crystals that are bonded in three dimensions, it lay typically 13% above single crystals' measured values and 50% above polycrystals', and one in ten was off by a factor of 2."}, "notes": ["The crystal is taken as perfectly ordered, and any mixing of its elements on one kind of site, as in a solid solution, would usually lower the conductivity, and greatly if their masses differ widely.", "The conductivity is a mean over directions, for the perfect lattice as it is at 0 K, whether or not that survives to this temperature.", "The force constants were fitted to the forces in 76 randomly displaced supercells, with Born charges found by perturbation theory with r²SCAN.", "The strongest bonds set the cubic forces' share, which says little of a loosely held atom.", "The carriers' medians are weighted by the heat that each mode carries, and that of the free path needn't be the product of the other two. These medians follow whichever modes still carry the heat, so more scattering can raise them.", "The carriers' speed along a direction is only its part that way, and the figures that name no direction are of the mean.", "Branches are counted from the lowest at each wavevector.", "The phonons' mesh has 847 wavevectors, and a listed mode's share of the heat is that of all its equivalent wavevectors together. The modes nearest Γ also stand for the longer waves that the mesh misses, so their shares, and those of the lowest frequencies, depend on the mesh.", "Tunnelling between branches is in the conductivity, and is left out of the shares of the heat and of the medians.", "Wavevectors q are in the reciprocal axes of the conventional cell.", "The remaining notes are on the crystal's structure and ground state.", "The gap in r²SCAN is typically 20 to 30% too narrow, by our tests."], "caution": "Some of these results are doubtful; see the notes after them.", "structure": {"origin_choice": 2, "cell": {"a": 5.955, "c": 8.25}, "sites": [["Rb", "2a", 0.25, 0.25, 0], ["Y", "2b", 0.25, 0.25, 0.5], ["S", "8m", 0.125, 0.875, 0.3035]], "relaxed_in": "r²SCAN", "starting_structure": "a calculated one, made by putting other elements into a structure from the Materials Project or the Crystallography Open Database and relaxing it with the learned potential PET-OMat"}, "values": {"conductivity_W_per_m_K": 3.0, "conductivity_by_axis_W_per_m_K": {"a": 3.7, "b": 3.7, "c": 1.5}, "isotopically_pure_conductivity_W_per_m_K": 3.0, "conductivity_in_100_nm_grains_W_per_m_K": 2.3, "conductivity_by_axis_within_one_100_nm_grain_W_per_m_K": {"a": 2.9, "b": 2.9, "c": 0.98}, "frequency_below_which_heat_is_carried_in_100_nm_grains_cm-1": {"50%": 74, "90%": 174}, "percent_of_heat_by_the_lowest_three_branches_in_100_nm_grains": 43, "lattice_thermal_diffusivity_mm2_per_s": 1.9, "isochoric_heat_capacity_MJ_per_m3_K": 1.55, "heat_carriers": {"median_free_path_nm": 15, "median_speed_km_per_s": 2.5, "median_lifetime_ps": 6.3, "percent_of_heat_capacity_that_carries_half_the_heat": 2.0}, "heat_carriers_along_the_best_direction": {"median_speed_km_per_s": 1.9, "median_lifetime_ps": 5.3, "percent_of_heat_capacity_that_carries_half_the_heat": 1.6}, "heat_carriers_along_the_worst_direction": {"median_speed_km_per_s": 1.9, "median_lifetime_ps": 13, "percent_of_heat_capacity_that_carries_half_the_heat": 0.23}, "frequency_below_which_heat_is_carried_cm-1": {"50%": 57, "90%": 158}, "percent_of_heat_by_frequency_cm-1": {"0 to 25": 15, "25 to 50": 29, "50 to 75": 17, "75 to 100": 15, "100 to 125": 8, "125 to 150": 5, "150 to 175": 4, "175 to 200": 2, "200 to 225": 4, "over 225": 2}, "percent_of_heat_by_branch": {"1": 15, "2": 21, "3": 19, "4": 3, "5": 3, "6": 4, "7 to 36": 35}, "modes_that_carry_the_most_heat": [{"branch": 3, "at": "q = (1/11, 0, 0)", "equivalent_wavevectors": 4, "frequency_cm-1": 26, "speed_km_per_s": 4.9, "lifetime_ps": 48, "percent_of_heat": 4.8}, {"branch": 2, "at": "q = (1/11, 0, 0)", "equivalent_wavevectors": 4, "frequency_cm-1": 21, "speed_km_per_s": 4.0, "lifetime_ps": 71, "percent_of_heat": 4.6}, {"branch": 1, "at": "q = (1/11, 0, 1/7)", "equivalent_wavevectors": 8, "frequency_cm-1": 23, "speed_km_per_s": 2.9, "lifetime_ps": 57, "percent_of_heat": 3.7}, {"branch": 2, "at": "q = (1/11, 0, 1/7)", "equivalent_wavevectors": 8, "frequency_cm-1": 25, "speed_km_per_s": 3.6, "lifetime_ps": 25, "percent_of_heat": 2.5}, {"branch": 3, "at": "q = (1/11, 1/11, 1/7)", "equivalent_wavevectors": 8, "frequency_cm-1": 45, "speed_km_per_s": 4.6, "lifetime_ps": 14, "percent_of_heat": 2.0}, {"branch": 3, "at": "q = (1/11, 1/11, 0)", "equivalent_wavevectors": 4, "frequency_cm-1": 42, "speed_km_per_s": 5.0, "lifetime_ps": 22, "percent_of_heat": 2.0}, {"branch": 3, "at": "q = (1/11, 0, 1/7)", "equivalent_wavevectors": 8, "frequency_cm-1": 33, "speed_km_per_s": 4.1, "lifetime_ps": 13, "percent_of_heat": 1.7}, {"branch": 3, "at": "q = (0, 0, 1/7)", "equivalent_wavevectors": 2, "frequency_cm-1": 26, "speed_km_per_s": 4.4, "lifetime_ps": 33, "percent_of_heat": 1.6}], "heat_capacity_weighted_anharmonic_linewidth_percent_of_frequency": 2.1, "cubic_forces_at_classical_thermal_displacements_percent_of_harmonic": 19, "four_phonon_percent_of_heat_carrying_phonons_scattering": 9, "tunnelling_percent_of_conductivity": 6}, "ground_state": {"method": "r²SCAN", "program": "dft", "energy_above_hull_meV_per_atom": 12, "magnetic_order": "none"}, "notes_on_the_results": {"notes": ["The conductivity would be 10% higher without four-phonon scattering, and 1% lower in the relaxation-time approximation.", "Our own correction for the longest sound waves, which phono3py's mesh samples poorly, gives 10% of the conductivity.", "The grains' walls are taken to scatter every phonon. The conductivity in grains includes 0.17 W/(m K) of tunnelling, which was calculated again with the walls' scattering added to the modes' widths. The values by axis within one grain include tunnelling.", "Tunnelling isn't calculated again for the mean values without four-phonon scattering and with one isotope of each element, but is held at 0.17 W/(m K).", "By the fitted force constants, the lowest optical mode at Γ is 64 cm⁻¹, moving the atoms mostly perpendicular to c, with 71% of its kinetic energy on Rb, 15% on Y and 14% on S; and the lowest mode of the waves that double the cell, at Z, is 35 cm⁻¹, moving the atoms mostly perpendicular to c, with 55% of its kinetic energy on S and 44% on Y. Under 40 cm⁻¹ the fit can be off by tens of cm⁻¹, and can hide a weak instability. A mode can be low because its atoms are heavy, so these shares needn't show which atom is held most loosely.", "A separate calculation of its harmonic spectrum, by frozen waves, found no imaginary mode at its own wavevectors."]}, "run_times": {"this_property": ["Drawing of randomly displaced supercells: 1 s on 4 vCPUs (Intel Xeon).", "r²SCAN single point, 52 runs: from 5 s (36 atoms, 12 k-points) to 28 s (60 atoms, 2×2×2 k-mesh) on 16 vCPUs, summing to 8.2 min.", "r²SCAN single point, 28 runs: from 8 s to 11 s (both of those: 36 atoms, 2×2×2 k-mesh) on 4 vCPUs (AMD EPYC), summing to 4.4 min.", "r²SCAN DFPT permittivity and Born charges with their ground state (12 atoms, 64 k-points, further k-points of its own for the field's response): 15 s on 16 vCPUs (Intel Xeon).", "phono3py and FourPhonon, phonon Boltzmann transport with three-phonon scattering and randomly sampled four-phonon processes, after a fit of force constants to given forces (12 atoms, 847 three-phonon q-points): 3.5 min on 16 vCPUs (AMD EPYC).", "Together these used 3.5 vCPU-hours."]}}